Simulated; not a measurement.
{"series": "Al–B pairs in conductors", "what_changes": "the host", "about": "These values are gathered from the members' own records, and the series may have further members that aren't given here. A pair of members is compared in the methods that have both. The methods disagree on it if two put it in opposite orders, each by more than any stated margin, and it's otherwise too close to tell if one is within that margin. Signs are counted likewise. A percentage is null where the mean size is within the margin. Agreement between methods doesn't show that they're right.", "quantities": [{"quantity": "the greatest binding energy among the forms calculated, positive where the two attract, in eV", "methods_and_checks": ["Plane-wave PAW DFT in VASP 6.6.1, at 0 K and with no zero-point energy, in one periodic supercell of the ideal crystal. The learned potential PET-MAD proposed starts, and r²SCAN relaxed them. PBEsol and RPBE are single points on those structures, scaled to each one's own volume, and might themselves prefer others. All three share r²SCAN's corrections for a denser k-mesh and for elastic images. Against five measured pairs of substitutional metals in Cu and Ag, r²SCAN's mean error is 0.03 eV (29%), and it missed our mark on their differences, so close members may be out of order. It binds six measured pairs with interstitial guests in Nb and Ta 8 to 80% too weakly, which met our mark for two interstitials, and missed it for an interstitial with a substitutional guest. Compounds haven't been checked. In three tests in Al and Cu, a larger cell moved r²SCAN's values by 0.001 to 0.08 eV (2 to 60%)."], "members": [{"member": "Cu, with Al (in place of Cu) and B (between the sites)", "note": "r²SCAN's are 4.06 Å apart. Its own record lists doubts.", "r²SCAN": 0.008, "PBEsol": 0.002, "RPBE": 0.021}, {"member": "Mo, with Al (in place of Mo) and B (between the sites)", "note": "r²SCAN's are 4.77 Å apart. Its own record lists doubts.", "r²SCAN": 0.364, "PBEsol": 0.342, "RPBE": 0.324}, {"member": "Ru, with Al (in place of Ru) and B (between the sites)", "note": "r²SCAN's are 3.31 Å apart. Its own record lists doubts.", "r²SCAN": 0.137, "PBEsol": 0.131, "RPBE": 0.12}], "agreement": {"margin": 0.02, "all methods": {"on_each_member's_sign": {"agree": 2, "disagree": 0, "too_close_to_tell": 1}, "on_each_pair's_order": {"agree": 3, "disagree": 0}}, "PBEsol against r²SCAN": {"on_each_member's_sign": {"agree": 2, "disagree": 0, "too_close_to_tell": 1}, "on_each_pair's_order": {"agree": 3, "disagree": 0}, "mean_difference": -0.0113, "mean_absolute_difference_as_percent_of_the_mean_size": 6.7, "mean_absolute_difference_in_changes_between_members_as_percent_of_their_mean_size": 4.5}, "RPBE against r²SCAN": {"on_each_member's_sign": {"agree": 2, "disagree": 0, "too_close_to_tell": 1}, "on_each_pair's_order": {"agree": 3, "disagree": 0}, "mean_difference": -0.0147, "mean_absolute_difference_as_percent_of_the_mean_size": 13.8, "mean_absolute_difference_in_changes_between_members_as_percent_of_their_mean_size": 14.9}}}, {"quantity": "the binding energy of the closest form calculated (r²SCAN's lowest of any within 0.15 Å of the least distance), positive where the two attract, in eV", "methods_and_checks": ["Plane-wave PAW DFT in VASP 6.6.1, at 0 K and with no zero-point energy, in one periodic supercell of the ideal crystal. The learned potential PET-MAD proposed starts, and r²SCAN relaxed them. PBEsol and RPBE are single points on those structures, scaled to each one's own volume, and might themselves prefer others. All three share r²SCAN's corrections for a denser k-mesh and for elastic images. Against five measured pairs of substitutional metals in Cu and Ag, r²SCAN's mean error is 0.03 eV (29%), and it missed our mark on their differences, so close members may be out of order. It binds six measured pairs with interstitial guests in Nb and Ta 8 to 80% too weakly, which met our mark for two interstitials, and missed it for an interstitial with a substitutional guest. Compounds haven't been checked. In three tests in Al and Cu, a larger cell moved r²SCAN's values by 0.001 to 0.08 eV (2 to 60%)."], "members": [{"member": "Cu, with Al (in place of Cu) and B (between the sites)", "note": "r²SCAN's are 2.15 Å apart. Its own record lists doubts.", "r²SCAN": -0.278, "PBEsol": -0.299, "RPBE": -0.209}, {"member": "Mo, with Al (in place of Mo) and B (between the sites)", "note": "r²SCAN's are 1.96 Å apart. Its own record lists doubts.", "r²SCAN": 0.354, "PBEsol": 0.329, "RPBE": 0.275}, {"member": "Ru, with Al (in place of Ru) and B (between the sites)", "note": "r²SCAN's are 2.10 Å apart. Its own record lists doubts.", "r²SCAN": -0.046, "PBEsol": -0.047, "RPBE": -0.073}], "agreement": {"margin": 0.02, "all methods": {"on_each_member's_sign": {"agree": 3, "disagree": 0}, "on_each_pair's_order": {"agree": 3, "disagree": 0}}, "PBEsol against r²SCAN": {"on_each_member's_sign": {"agree": 3, "disagree": 0}, "on_each_pair's_order": {"agree": 3, "disagree": 0}, "mean_difference": -0.0157, "mean_absolute_difference_as_percent_of_the_mean_size": 6.9, "mean_absolute_difference_in_changes_between_members_as_percent_of_their_mean_size": 3.8}, "RPBE against r²SCAN": {"on_each_member's_sign": {"agree": 3, "disagree": 0}, "on_each_pair's_order": {"agree": 3, "disagree": 0}, "mean_difference": -0.0123, "mean_absolute_difference_as_percent_of_the_mean_size": 25.8, "mean_absolute_difference_in_changes_between_members_as_percent_of_their_mean_size": 23.4}}}]}